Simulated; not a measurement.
{"material": "amorphous Sb₂₃As₁₆Te₆₁", "family": "chalcogenide glasses", "design": {"Ge": 0, "As": 16, "Sb": 23, "Si": 0, "Ga": 0, "chalcogens": {"Te": 100}}, "nominal_atomic_percent": {"Sb": 23, "As": 16, "Te": 61.0}, "method": "One small cell of this glass, which a learned potential quenched from the melt. r²SCAN-D3 in the DFT code relaxed the atoms without spin, in a cell whose volume the potential had set, and HSE06 was run on the result. A gap lies between a cell's highest filled and lowest empty levels at Γ. The gap without tail states leaves about four orbitals per hundred atoms out of each band. The formation energy is from the elements' crystals, with no correction. The quench is many orders of magnitude faster than any real melt's, and the glass has no hydrogen or pores, so a deposited film may be denser or lighter. This composition may crystallise or unmix when it is really melted. In tests r²SCAN-D3 lowered the potential's resting cells by 20 to 75 meV/atom, so the potential's structures are approximate. No glass with Sb and without Ge was compared with measurements. In such selenides this potential has given Sb four Se at 2.72 Å, where measured Ge–Ga–Sb–Se glasses have three at 2.58 Å, so this network may be its artefact.", "check_against_measurements": "None of these values has been checked against measurements.", "atoms_in_the_cell": {"As": 13, "Sb": 19, "Te": 50}, "shows_crystalline_order": false, "formation_energy_ev_per_atom": 0.052, "r2scan_gap_ev": 0.262, "r2scan_gap_without_tail_states_ev": 0.9, "hse06_gap_ev": 0.361, "hse06_gap_without_tail_states_ev": 1.148, "relaxation": {"converged": true, "steps": 23, "energy_change_ev": -3.012, "largest_force_left_ev_per_angstrom": 0.039}, "structure_from_the_learned_potential": {"cubic_cell_side_angstrom": 13.996, "positions_angstrom": {"As": [[9.781, 1.072, 11.371], [9.389, 13.504, 7.765], [11.574, 6.97, 3.679], [9.48, 5.15, 0.996], [10.63, 4.879, 4.679], [1.644, 11.55, 2.668], [9.249, 11.202, 13.471], [13.834, 13.27, 5.344], [7.218, 5.116, 13.937], [1.608, 13.85, 3.647], [10.241, 3.337, 10.076], [11.657, 1.452, 12.988], [8.639, 4.255, 3.18]], "Sb": [[12.994, 4.943, 7.329], [11.698, 13.014, 2.122], [3.47, 8.57, 12.558], [11.202, 8.636, 7.437], [13.131, 9.048, 13.328], [6.166, 8.025, 1.184], [7.933, 8.165, 4.635], [7.263, 0.291, 9.155], [2.244, 2.561, 11.513], [12.446, 2.746, 3.077], [0.67, 7.946, 9.624], [1.923, 11.992, 10.892], [1.55, 5.674, 3.459], [2.885, 12.535, 7.775], [8.017, 10.996, 7.289], [6.06, 3.756, 10.587], [6.552, 1.154, 2.385], [3.48, 4.209, 6.989], [5.874, 5.423, 8.155]], "Te": [[7.901, 13.317, 12.678], [3.955, 5.039, 11.854], [6.51, 5.757, 3.681], [3.329, 7.782, 1.463], [1.067, 0.65, 7.221], [6.114, 8.719, 6.696], [9.029, 11.577, 2.099], [0.655, 3.44, 5.014], [13.13, 10.211, 10.671], [7.93, 5.847, 11.523], [3.318, 10.142, 4.293], [6.041, 1.117, 6.575], [11.765, 12.116, 13.335], [9.435, 6.273, 6.657], [6.009, 11.77, 9.361], [1.948, 10.819, 13.52], [13.199, 10.672, 3.133], [11.612, 0.626, 4.9], [10.19, 1.764, 1.189], [6.301, 10.332, 2.958], [3.533, 1.041, 13.674], [9.19, 9.478, 9.289], [4.516, 12.57, 5.468], [4.553, 2.509, 3.914], [12.861, 11.387, 7.861], [2.947, 3.609, 1.772], [3.964, 1.774, 9.134], [11.876, 6.538, 9.573], [13.549, 7.484, 5.392], [9.505, 7.823, 1.197], [11.862, 2.414, 8.263], [3.389, 9.108, 9.672], [6.146, 9.662, 12.865], [4.453, 13.187, 11.718], [12.014, 3.904, 12.008], [0.76, 6.888, 12.279], [12.967, 5.789, 1.741], [0.198, 0.728, 1.604], [10.14, 10.302, 5.194], [3.386, 6.694, 5.538], [4.92, 12.995, 1.631], [1.293, 10.369, 6.708], [0.683, 3.818, 13.764], [7.662, 3.642, 6.964], [7.188, 2.545, 13.318], [10.884, 13.15, 9.876], [0.304, 0.279, 11.276], [10.594, 7.823, 12.556], [1.439, 4.852, 8.888], [7.919, 0.096, 4.671]]}}, "structure_relaxed_by_dft": {"cubic_cell_side_angstrom": 13.996, "positions_angstrom": {"As": [[9.598, 1.527, 11.424], [9.31, 13.508, 7.808], [11.448, 7.28, 3.663], [9.514, 5.158, 0.877], [10.502, 5.066, 4.405], [1.523, 11.389, 2.594], [9.528, 10.847, 13.09], [13.879, 13.192, 5.415], [7.336, 5.268, 13.69], [1.629, 13.637, 3.651], [10.455, 4.219, 10.087], [11.445, 1.568, 13.066], [8.516, 4.39, 3.0]], "Sb": [[13.089, 4.836, 7.309], [11.671, 12.829, 2.194], [3.642, 8.458, 12.287], [10.98, 8.652, 7.398], [13.553, 9.32, 13.446], [6.209, 8.052, 1.055], [7.96, 8.171, 4.647], [7.243, 0.299, 9.259], [2.177, 2.779, 11.879], [12.761, 2.522, 2.811], [0.837, 8.018, 9.633], [1.749, 12.151, 10.958], [1.273, 5.862, 3.757], [2.75, 12.338, 7.841], [7.914, 11.045, 7.414], [6.194, 3.813, 10.668], [6.299, 0.956, 2.154], [3.185, 3.688, 6.991], [5.459, 5.26, 7.951]], "Te": [[8.039, 13.563, 12.128], [4.167, 5.057, 12.093], [6.392, 5.868, 3.547], [3.448, 7.738, 1.302], [1.01, 0.574, 7.356], [6.007, 8.868, 6.534], [8.955, 11.211, 1.649], [0.741, 3.326, 4.89], [13.246, 10.23, 10.743], [8.036, 6.054, 11.293], [3.279, 10.035, 4.14], [6.031, 0.933, 6.517], [11.857, 12.165, 13.25], [9.338, 5.979, 6.569], [5.803, 11.859, 9.309], [2.252, 10.782, 13.404], [13.118, 10.526, 3.31], [11.752, 0.645, 4.805], [10.08, 1.678, 1.331], [6.53, 10.279, 3.026], [3.393, 1.172, 13.944], [9.091, 9.428, 9.362], [4.153, 12.415, 5.341], [4.28, 2.229, 3.662], [12.63, 11.109, 7.6], [3.795, 4.451, 2.055], [3.954, 1.465, 9.933], [11.978, 6.413, 9.544], [13.534, 7.272, 5.694], [9.574, 7.749, 1.497], [11.543, 2.434, 8.262], [3.487, 9.07, 9.469], [6.293, 9.584, 12.658], [4.397, 13.45, 11.919], [12.013, 4.035, 12.215], [0.863, 6.954, 12.285], [13.065, 6.11, 1.887], [0.098, 0.274, 1.497], [9.961, 10.373, 5.257], [3.678, 6.311, 5.949], [4.95, 12.633, 1.335], [1.086, 10.124, 6.859], [1.271, 3.768, 0.786], [7.335, 3.603, 6.664], [7.391, 2.608, 13.066], [11.17, 13.886, 9.593], [0.21, 0.355, 11.567], [10.587, 8.265, 12.914], [1.381, 4.553, 8.981], [7.764, 0.159, 4.506]]}}, "run_times": ["a learned potential's quench at 0.5 K/ps in LAMMPS, 4 melts to a run, 4 runs (400 atoms): 5,349 to 6,438 s each on 4 vCPUs (AMD EPYC).", "a learned potential's quench of 6 small cells in LAMMPS (82 atoms): 250 s on 4 vCPUs (AMD EPYC).", "r²SCAN-D3 relaxation, 6 runs (82 atoms): 248 to 708 s each on 16 vCPUs (AMD EPYC, Intel Xeon).", "r²SCAN-D3 single point, 6 runs (82 atoms): 13 to 23 s each on 16 vCPUs (AMD EPYC, Intel Xeon).", "HSE06 single point, 6 runs (82 atoms): 27 to 45 s each on 16 vCPUs (AMD EPYC)."]}